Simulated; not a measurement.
{"formula": "As2Se2S", "space_group": "C2/m", "property": "point defect", "of": {"defect": "S vacancy"}, "method": {"name": "DD-RSH-CAM supercell at one k-point, with the atoms held where r²SCAN+rVV10 left them after a search in PBEsol, and corrected for its size", "program": "VASP 6.6.1, with our DFT code for the band gap and the permittivities, and pydefect 0.10.1 for the correction", "known_error": "Seven anion vacancies' levels were 0.2 eV from measured ones on average."}, "notes": ["Charges from +2 to 0 were calculated, in a supercell of 50 atoms whose images lie 9.5 Å apart. There, at one mean-value k-point, away from Γ, VASP relaxed seven defect structures with PBEsol, and then, with r²SCAN+rVV10, the best at each charge that the defect held. A relaxation stops, often at its first step in the second functional, once it is predicted to gain under 4 meV more in the first or 8 meV in the second, and that gain is counted. One that runs out of steps may have up to 50 meV left. The size correction (after Kumagai and Oba) uses a static permittivity of 11 to 180 by axis."], "caution": "Some of these results are doubtful; see the notes after them.", "structure": {"cell": {"a": 13.73, "b": 3.672, "c": 9.455, "beta": 95.85}, "sites": [["As", "4i", 0.1076, 0, 0.4223], ["As", "4i", 0.2938, 0, 0.8689], ["Se", "4i", 0.2672, 0, 0.3302], ["Se", "4i", 0.4758, 0, 0.7204], ["S", "4i", 0.1431, 0, 0.9568]], "relaxed_in": "r²SCAN+rVV10", "starting_structure": "a calculated one, made by putting other elements into a structure from the Materials Project or the Crystallography Open Database and relaxing it with the learned potential PET-OMat"}, "values": {"host_band_gap_eV": 1.03, "stable_charges": [2, 0], "further_charges_may_be_stable": true, "transition_levels": [{"charges": "+2/0", "above_valence_band_eV": 0.51, "below_conduction_band_eV": 0.52}]}, "ground_state": {"method": "r²SCAN+rVV10", "program": "our DFT code", "energy_above_hull_meV_per_atom": 36, "magnetic_order": "none"}, "notes_on_the_results": {"notes": ["From another starting structure this defect rearranged the whole cell, so a lower form exists, its energies are upper limits, and its levels may be wrong.", "VASP then ran DD-RSH-CAM on three of the defect's structures and on the perfect cell, with the atoms held. Those are the states that were stable in r²SCAN or might become so, and the hybrid hasn't tested any other charge. The valence-band top is the perfect cell's highest level, moved by r²SCAN's step from its k-point to the true top, and the gap of 1.0 eV is DD-RSH-CAM's by our DFT code. DD-RSH-CAM's share of exact exchange falls from 100% at short range to 7% at long range, which is the inverse of the crystal's electronic permittivity, and is half way between at 0.4 Å.", "As the Fermi level rises through the gap, the defect's charge goes from +2 to 0. (+2/0) lies 0.51 eV above the valence-band top and 0.52 eV below the conduction-band bottom. It takes more than one electron at once (negative U), and there the charge +1 lies 0.21 eV higher. No negative state was found to be stable in the gap.", "Counting from the valence-band top, the study from r²SCAN+rVV10's energies, in HSE06's gap of 1.1 eV, has (+2/0) at 0.38 eV. That puts (+2/0) 0.73 eV below HSE06's conduction-band bottom.", "At a charge of +2, its 3 nearest As (at first 2.31 to 2.56 Å away) move about 0.1 Å outwards. At a charge of 0, its 3 nearest As (at first 2.31 to 2.56 Å away) move by up to 0.4 Å inwards.", "No run was made at a negative charge, since the search stops where PBEsol shows no level of the defect's own for more electrons, so such a state isn't ruled out.", "The study in r²SCAN has these doubts, which the hybrid hasn't tested. With the Fermi level at the conduction-band bottom, Se on S's site and a distant vacancy of Se together cost 1.3 eV less, so there this vacancy may turn into such a pair.", "The remark that a lower form exists rests on a run at a charge of −2, beyond the charges that were calculated here. So a further charge may be stable, but that doesn't show a lower form at any of these.", "The remaining notes are on the crystal's structure and ground state.", "Another structure of this formula, one from our own calculations in space group P1, whose strongest bonds, judged by their lengths, form layers, lies 34 meV per atom below the crystal.", "At its size, the gap in r²SCAN+rVV10 is typically 20 to 40% too narrow, by our tests, and can be under half the real one."]}, "run_times": {"this_property": ["Our DFT code, r²SCAN DFPT permittivity and Born charges with their ground state (10 atoms, 108 k-points, 525-point k-mesh for the density and further k-points of its own for the field's response): 2.8 min on 16 vCPUs (AMD EPYC).", "Our DFT code, RPA@r²SCAN dielectric matrix at one q-point with its ground state (10 atoms, 3 k-points, 989 empty bands, 150 eV screening cutoff): 20 s on 16 vCPUs (Intel Xeon).", "Our DFT code, DD-RSH-CAM single point (10 atoms, 81 k-points): 2.1 min on 16 vCPUs (AMD EPYC).", "Our DFT code, DD-RSH-CAM's screened stand-in single point with band energies (10 atoms, 81 k-points, bands at 10 k-points): 4.0 min on 16 vCPUs (AMD EPYC).", "Our DFT code, r²SCAN single point, 2 runs (10 atoms): 9 s (40 k-points) and 16 s (160 k-points) on 4 vCPUs (AMD EPYC).", "Our DFT code, r²SCAN single point with band energies (10 atoms, 108 k-points, bands at 159 k-points): 14 s on 16 vCPUs (AMD EPYC).", "Our DFT code, r²SCAN single point with band energies, 4 runs (10 atoms): from 14 s (108 k-points, bands at 20 k-points) to 19 s (96 k-points, bands at 4 k-points) on 4 vCPUs (AMD EPYC), summing to 66 s.", "Our DFT code, HSE06 single point with band energies (10 atoms, 81 k-points, bands at 10 k-points): 3.9 min on 16 vCPUs (AMD EPYC).", "Our DFT code, r²SCAN DFPT Γ-point phonons, permittivity and Born charges with their ground state (10 atoms, 108 k-points, 525-point k-mesh for the density and further k-points of its own for the field's response): 4.3 min on 16 vCPUs (AMD EPYC).", "Our DFT code, r²SCAN DFPT Γ-point phonons with their ground state (10 atoms, 432 k-points): 2.0 min on 16 vCPUs (AMD EPYC).", "pydefect, finite-size charge corrections, 8 runs: 2 to 3 s each on 4 vCPUs (AMD EPYC), summing to 22 s.", "Its runs, timed or not, include those on the perfect crystal, and the semilocal search for the defect's structures."]}}